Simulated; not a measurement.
{"material": "amorphous SiO₂/largely crystalline HfO₂ with an oxide layer of 75% Ge and 25% Ce", "family": "dipole layers between amorphous silica and largely crystalline hafnia", "design": {"dopant": "Ge", "codopant": "Ce", "share": 25}, "added_cations_1e14_per_cm2": {"Ce": 1.81, "Ge": 5.44}, "method": "Learned potentials made this structure. NEP89 quenched the two films, and PET-MAD relaxed them, and then, with every mass set to 25 u, melted the middle of the stack at 5000 K, held it at 3200 K for 4.5 ps, cooled it to 1400 K in 9 ps and then to 100 K, and relaxed it. r²SCAN at 500 eV (PAW, Γ point, dipole correction) then relaxed it for up to 12 steps, towards 0.12 eV/Å. Atoms tagged 0 stayed where the potentials put them, and those tagged 2 moved as one body. The undoped stacks' and crystalline oxides' values were calculated beforehand in the DFT code, with the same PAW files. A threshold shift is the vacuum step of a blank, which is the same stack with a layer of HfO₂, less this stack's.", "check_against_measurements": "This method missed its check: for six elements, differences between mean shifts were 0.32 V off, where 0.25 was allowed and predicting no change gives 0.44. That supports a large change's direction, and not its size. The other quantities are unchecked. No measured shift was compared for Ce. No measured shift was compared for Ge.", "limits": "There is no silicon channel, gate metal or fixed charge, and the layer was put at the interface by hand. The potentials have no explicit long-range electrostatics. PET-MAD's energies favour large dipoles more than r²SCAN's do, so it probably exaggerates differences between layers. The slab's free faces can set its gap. The melt's height is fixed by an assumed volume for each oxide, which the added thickness mostly repeats.", "note": "This is one small glass. Its step scatters from glass to glass by 0.6 to 1.2 V, depending on the layer, so only the mean of many is a prediction. A state's shares are as the DFT code divides it among the atoms, and another division would give other shares.", "zero_of_the_shifts": "The blank only adds HfO₂ to HfO₂, which should shift nothing, yet its vacuum step lies 0.26 ± 0.05 V from that of the stack with no layer, for an unknown cause. So the zero of these shifts is unsure by about that much, and those from the blank were mostly more negative than the measured ones.", "threshold_shift_of_all_cells_V": {"mean": -0.281, "standard_error": 0.07, "cells": 121, "mean_from_the_stack_with_no_layer": -0.006}, "r2SCAN": {"vacuum_step_hafnia_less_silica_eV": -1.831, "slab_gap_eV": 1.396, "highest_filled_state_shares": {"O": 0.96, "Si": 0.0, "Hf": 0.03, "Ge": 0.01, "Ce": 0.0}, "lowest_empty_state_shares": {"O": 0.04, "Si": 0.0, "Hf": 0.0, "Ge": 0.0, "Ce": 0.96}, "threshold_shift_V": 0.947, "largest_force_left_eV_per_angstrom": 0.085, "dopants": {"Ce": {"effective_coordination_number": 4.86, "oxygen_bond_angstrom": 2.201, "share_of_its_oxygens_on_Si": 0.27, "share_of_its_oxygens_on_Hf": 0.45}, "Ge": {"effective_coordination_number": 4.07, "oxygen_bond_angstrom": 1.765, "share_of_its_oxygens_on_Si": 0.17, "share_of_its_oxygens_on_Hf": 0.61}}, "Si_O_Si_bridges": 44, "oxygens_on_one_Si": 8, "O_O_bonds": 0}, "structure_from_the_learned_potentials": {"cell_angstrom": [10.5, 10.5, 29.0], "elements": "O Si O O O O Si O O O Si O O Si O O Si Si Si O O Si O O O Si Si O Si O O O Si O O Si Si O O Si O Si O Si O O O O Si Si O O Si O O Si O O Si O O O O O O O Si O O O Si O O O Hf O O O O O Hf O O Hf O O Hf O O O Hf O O O Hf O O O Hf O Hf O O O O O O O O O O O Hf O O Hf Hf Hf O O Hf O O Hf Hf Hf Hf Hf Hf Hf O O O Hf Hf Hf O O O O O O Hf O O Ge O O O O O Ce Ge O O O O O O Ce O O Ge Ge O Ge Ge O", "tags": "010010001011001101110100101100110100100110001000000100100001011101101111112212221112112212212112212111222112122222112122222121222111111121111212111111111111111111111111", "positions_angstrom": [[7.891, 5.193, 6.237], [9.35, 1.764, 10.285], [6.822, 0.282, 7.967], [1.609, 0.13, 7.918], [1.848, 1.509, 10.196], [0.536, 1.276, 5.796], [8.693, 3.921, 6.902], [8.406, 7.182, 7.939], [1.261, 3.757, 18.257], [0.491, 7.145, 7.831], [8.94, 4.592, 10.023], [7.822, 1.754, 9.771], [2.058, 3.404, 5.288], [9.74, 7.282, 8.877], [9.693, 6.051, 10.01], [6.971, 8.781, 9.778], [4.563, 2.6, 8.176], [3.922, 6.592, 16.758], [3.278, 5.056, 11.393], [7.422, 4.594, 10.586], [5.439, 8.671, 7.671], [9.594, 9.36, 11.276], [3.94, 5.146, 5.149], [1.858, 6.798, 5.558], [4.913, 4.988, 11.598], [4.308, 0.776, 5.847], [6.152, 5.57, 10.727], [0.211, 8.752, 12.248], [6.03, 9.64, 8.821], [7.02, 7.79, 5.764], [2.904, 9.578, 11.726], [2.58, 3.629, 11.623], [7.302, 1.797, 8.233], [9.772, 8.65, 9.786], [4.41, 7.724, 5.403], [0.564, 7.515, 6.235], [6.846, 8.393, 11.352], [9.622, 7.086, 5.607], [4.414, 2.258, 5.099], [3.087, 2.269, 10.921], [9.65, 0.505, 11.255], [1.221, 1.483, 8.72], [6.127, 2.892, 8.274], [3.434, 6.524, 5.885], [3.828, 1.419, 12.05], [3.928, 3.719, 7.222], [5.436, 10.142, 5.49], [4.317, 1.161, 7.439], [8.194, 6.815, 6.358], [3.628, 3.622, 5.633], [8.135, 2.38, 6.949], [2.635, 6.122, 12.403], [0.884, 2.815, 6.217], [3.536, 6.479, 7.495], [10.13, 1.462, 8.906], [1.424, 10.497, 6.296], [8.848, 4.271, 8.462], [2.868, 0.084, 5.559], [5.616, 8.594, 6.054], [6.12, 4.275, 16.412], [0.703, 9.109, 5.977], [6.802, 6.808, 11.54], [3.006, 5.469, 9.839], [4.805, 10.234, 9.726], [10.112, 3.799, 6.128], [4.045, 2.66, 9.683], [3.964, 6.5, 9.045], [1.507, 2.741, 7.733], [5.518, 6.028, 9.285], [8.166, 9.01, 12.003], [4.164, 9.177, 10.793], [3.768, 7.894, 9.883], [5.034, 6.327, 17.98], [4.42, 3.778, 18.178], [10.066, 0.622, 22.372], [8.319, 10.006, 22.085], [7.795, 6.339, 17.681], [6.567, 9.684, 23.897], [8.317, 7.282, 21.893], [8.314, 2.032, 21.886], [1.206, 2.478, 19.807], [9.964, 3.361, 20.145], [4.852, 1.195, 18.37], [4.815, 8.536, 23.474], [8.11, 9.021, 18.687], [8.193, 3.503, 17.936], [1.315, 8.538, 23.478], [1.315, 4.759, 22.088], [6.497, 3.49, 19.854], [4.815, 10.006, 22.082], [8.315, 3.283, 23.472], [6.748, 0.856, 20.22], [8.316, 4.757, 22.085], [3.125, 0.856, 20.254], [6.489, 4.757, 18.26], [3.067, 1.991, 23.841], [3.07, 7.242, 23.85], [7.406, 2.104, 15.548], [6.566, 5.871, 22.376], [1.376, 0.982, 18.254], [8.569, 7.248, 19.579], [10.061, 8.564, 20.226], [4.813, 4.758, 22.086], [6.562, 7.243, 23.845], [6.565, 1.991, 23.839], [2.93, 3.429, 20.272], [3.036, 6.496, 20.135], [4.812, 7.283, 21.89], [1.77, 9.023, 19.095], [4.813, 2.032, 21.885], [10.062, 1.99, 23.844], [1.315, 10.007, 22.085], [3.065, 0.622, 22.37], [1.312, 7.285, 21.895], [9.007, 7.872, 15.525], [8.357, 2.368, 19.805], [8.317, 8.535, 23.476], [4.593, 2.506, 19.885], [3.064, 9.684, 23.898], [1.312, 2.034, 21.888], [4.814, 3.283, 23.471], [10.067, 9.682, 23.901], [10.063, 7.24, 23.854], [1.134, 7.232, 19.754], [10.065, 5.873, 22.379], [10.24, 9.96, 18.758], [1.314, 3.285, 23.474], [6.567, 0.62, 22.37], [3.064, 5.873, 22.378], [4.719, 9.323, 15.631], [1.2, 7.447, 15.229], [1.871, 0.643, 14.115], [3.505, 8.959, 14.044], [3.202, 10.313, 18.522], [4.822, 7.281, 19.778], [6.59, 10.363, 18.478], [6.565, 4.431, 23.899], [6.628, 6.33, 20.083], [2.629, 5.7, 17.126], [10.035, 0.834, 20.204], [3.253, 0.129, 16.523], [10.065, 4.43, 23.901], [1.465, 1.141, 16.008], [3.063, 4.431, 23.901], [4.979, 9.136, 19.138], [8.642, 2.26, 16.712], [9.668, 3.31, 10.77], [3.591, 8.154, 16.915], [10.049, 6.03, 20.209], [7.253, 5.904, 14.667], [10.231, 2.144, 16.066], [5.246, 2.105, 15.783], [2.76, 3.983, 17.478], [5.18, 3.59, 14.12], [4.424, 6.156, 15.271], [10.4, 7.475, 17.985], [6.069, 0.058, 16.563], [5.398, 8.93, 11.859], [2.79, 2.785, 16.162], [1.802, 7.84, 13.218], [6.219, 8.066, 15.977], [8.501, 1.002, 18.074], [3.345, 0.192, 13.232], [0.046, 8.082, 16.317], [4.77, 0.524, 14.312], [5.739, 5.033, 14.85], [7.586, 7.035, 16.007], [0.242, 9.821, 16.657]]}, "structure_after_r2SCAN": {"cell_angstrom": [10.5, 10.5, 29.0], "elements": "O Si O O O O Si O O O Si O O Si O O Si Si Si O O Si O O O Si Si O Si O O O Si O O Si Si O O Si O Si O Si O O O O Si Si O O Si O O Si O O Si O O O O O O O Si O O O Si O O O Hf O O O O O Hf O O Hf O O Hf O O O Hf O O O Hf O O O Hf O Hf O O O O O O O O O O O Hf O O Hf Hf Hf O O Hf O O Hf Hf Hf Hf Hf Hf Hf O O O Hf Hf Hf O O O O O O Hf O O Ge O O O O O Ce Ge O O O O O O Ce O O Ge Ge O Ge Ge O", "tags": "010010001011001101110100101100110100100110001000000100100001011101101111112212221112112212212112212111222112122222112122222121222111111121111212111111111111111111111111", "positions_angstrom": [[7.891, 5.193, 6.237], [9.349, 1.76, 10.288], [6.822, 0.282, 7.967], [1.609, 0.13, 7.918], [1.855, 1.511, 10.197], [0.536, 1.276, 5.796], [8.693, 3.921, 6.902], [8.406, 7.182, 7.939], [1.498, 3.747, 18.372], [0.491, 7.145, 7.831], [8.949, 4.587, 10.02], [7.826, 1.756, 9.769], [2.058, 3.404, 5.288], [9.74, 7.282, 8.877], [9.696, 6.05, 10.005], [6.983, 8.789, 9.777], [4.563, 2.6, 8.176], [4.097, 6.602, 16.799], [3.304, 5.041, 11.391], [7.43, 4.584, 10.578], [5.439, 8.671, 7.671], [9.611, 9.354, 11.29], [3.94, 5.146, 5.149], [1.858, 6.798, 5.558], [4.934, 4.964, 11.574], [4.308, 0.776, 5.847], [6.165, 5.56, 10.708], [0.24, 8.765, 12.27], [6.03, 9.64, 8.821], [7.02, 7.79, 5.764], [2.939, 9.573, 11.755], [2.604, 3.618, 11.641], [7.302, 1.797, 8.233], [9.782, 8.643, 9.8], [4.41, 7.724, 5.403], [0.564, 7.515, 6.235], [6.867, 8.383, 11.343], [9.622, 7.086, 5.607], [4.414, 2.258, 5.099], [3.1, 2.258, 10.924], [9.65, 0.496, 11.256], [1.221, 1.483, 8.72], [6.127, 2.892, 8.274], [3.434, 6.524, 5.885], [3.856, 1.41, 12.046], [3.928, 3.719, 7.222], [5.436, 10.142, 5.49], [4.317, 1.161, 7.439], [8.194, 6.815, 6.358], [3.628, 3.622, 5.633], [8.135, 2.38, 6.949], [2.693, 6.117, 12.416], [0.884, 2.815, 6.217], [3.536, 6.479, 7.495], [10.132, 1.459, 8.911], [1.424, 10.497, 6.296], [8.848, 4.271, 8.462], [2.868, 0.084, 5.559], [5.616, 8.594, 6.054], [6.167, 4.236, 16.499], [0.703, 9.109, 5.977], [6.817, 6.797, 11.523], [3.008, 5.459, 9.844], [4.807, 10.222, 9.734], [10.112, 3.799, 6.128], [4.049, 2.658, 9.684], [3.964, 6.49, 9.042], [1.507, 2.741, 7.733], [5.521, 6.025, 9.275], [8.183, 8.993, 12.013], [4.178, 9.157, 10.796], [3.766, 7.882, 9.889], [5.205, 6.36, 18.022], [4.59, 3.86, 18.407], [10.235, 0.562, 22.446], [8.488, 9.945, 22.159], [7.935, 6.322, 17.756], [6.736, 9.623, 23.971], [8.486, 7.222, 21.967], [8.483, 1.972, 21.96], [1.383, 2.444, 19.892], [10.125, 3.317, 20.206], [5.013, 1.194, 18.431], [4.984, 8.476, 23.548], [8.259, 9.004, 18.774], [8.324, 3.496, 18.002], [1.484, 8.478, 23.552], [1.484, 4.699, 22.162], [6.683, 3.464, 19.96], [4.984, 9.946, 22.157], [8.484, 3.223, 23.546], [6.908, 0.803, 20.276], [8.485, 4.697, 22.16], [3.307, 0.788, 20.331], [6.627, 4.729, 18.346], [3.236, 1.931, 23.915], [3.239, 7.182, 23.924], [7.61, 2.127, 15.59], [6.735, 5.811, 22.451], [1.58, 0.97, 18.321], [8.73, 7.228, 19.658], [10.232, 8.536, 20.301], [4.982, 4.698, 22.16], [6.731, 7.183, 23.919], [6.734, 1.931, 23.914], [3.102, 3.35, 20.432], [3.209, 6.479, 20.198], [4.981, 7.223, 21.964], [1.946, 8.994, 19.16], [4.982, 1.972, 21.96], [10.231, 1.93, 23.918], [1.484, 9.947, 22.159], [3.234, 0.562, 22.445], [1.481, 7.225, 21.969], [9.132, 7.94, 15.639], [8.51, 2.34, 19.881], [8.486, 8.475, 23.55], [4.777, 2.468, 19.981], [3.233, 9.624, 23.972], [1.481, 1.974, 21.962], [4.983, 3.223, 23.546], [10.236, 9.622, 23.975], [10.232, 7.18, 23.928], [1.3, 7.206, 19.827], [10.234, 5.813, 22.454], [10.424, 9.924, 18.83], [1.483, 3.225, 23.548], [6.736, 0.56, 22.444], [3.233, 5.813, 22.452], [4.842, 9.314, 15.635], [1.302, 7.443, 15.251], [2.032, 0.728, 14.191], [3.542, 8.964, 14.097], [3.372, 10.296, 18.575], [4.99, 7.261, 19.842], [6.744, 10.35, 18.505], [6.734, 4.371, 23.973], [6.782, 6.293, 20.155], [2.817, 5.692, 17.158], [10.216, 0.791, 20.268], [3.422, 0.124, 16.563], [10.234, 4.37, 23.976], [1.672, 1.19, 16.096], [3.232, 4.371, 23.975], [5.151, 9.105, 19.182], [8.821, 2.267, 16.787], [9.674, 3.305, 10.769], [3.732, 8.157, 16.927], [10.212, 6.008, 20.272], [7.44, 5.897, 14.796], [10.428, 2.169, 16.199], [5.455, 2.072, 15.679], [2.988, 3.997, 17.586], [5.427, 3.629, 14.1], [4.602, 6.175, 15.306], [10.563, 7.469, 18.048], [6.18, 0.072, 16.579], [5.414, 8.905, 11.857], [3.051, 2.793, 16.278], [1.852, 7.833, 13.227], [6.361, 8.085, 16.048], [8.642, 0.995, 18.12], [3.429, 0.179, 13.247], [0.2, 8.092, 16.389], [4.921, 0.476, 14.261], [5.918, 5.043, 14.933], [7.734, 7.058, 16.115], [0.432, 9.821, 16.736]]}, "run_times": ["melt and quench of 2 cells with the learned potential PET-MAD, 64 runs (168 atoms): 2,099 to 6,248 s each on 4 vCPUs (AMD EPYC, Intel Xeon).", "r²SCAN relaxation, 127 runs (168 atoms): 336 to 10,335 s each on 16 vCPUs (AMD EPYC, Intel Xeon).", "HSE06 single point, 4 runs (168 atoms): 605 to 1,280 s each on 16 vCPUs (AMD EPYC, Intel Xeon)."]}